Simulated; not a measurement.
{"step": "Ir(CH3C(CH2)CH3)F5* → IrF5* + CH3C(CH2)CH3*", "face": "IrAl(110)", "about": "Part of a network of reactions for the thermal atomic layer deposition of IrAl on itself. The slab was cut from the crystal at rev-vdW-DF2's lattice (a = 3.006 Å), and is 6.5 Å thick, with its lowest 50% of atoms held and Al and Ir outermost. In rev-vdW-DF2 it had the lowest surface energy, by only 1 to 3%, of 8 endings of 5 low-index faces that aren't polar, each in its smallest cell, at chemical potentials midway between those of the film's equilibria with its two neighbouring solids. In rev-vdW-DF2's tests of this slab with Cl, CO and an adatom, a finer k-mesh than the energies' moved an energy of adsorption by up to 0.04 eV (2.2%), a wider cell (where the site was the same) by 0.02 eV (1.0%), and more held layers by 0.08 eV (4.1%), where the percentages are of those energies' mean size.", "method": "Plane-wave PAW DFT in our DFT code. rev-vdW-DF2 made the structures and vibrations, from starts that learned potentials proposed, and r²SCAN+rVV10, optB88-vdW and RPBE are single points on those structures. optB88-vdW is close kin to rev-vdW-DF2, so their agreement shows little, and RPBE has no dispersion, so it binds large fragments too weakly. A star marks what is adsorbed. Each fragment is alone in its cell on a clean face, where a film that grows is crowded and rough. Energies are electronic, with no zero-point energy unless they say so. The slab is Al56Ir56, with its lowest 56 atoms held, in a cell of 1.79 nm² by 27.5 Å, with a dipole correction. Its k-mesh is 2×2 shifted for structures and 2×2 shifted for energies, which are extrapolated from a Gaussian smearing of 0.2 eV. Each energy had a search for lower electronic states. rev-vdW-DF2's also tested for a magnet, and the other methods have spin only where it found one. Wavenumbers are with the slab held still, so by the reduced mass the stretch of a bond to one of its atoms is too low, by up to about half where that atom is much the lighter. Reactants and products are each at their lowest found, and apart, from runs that aren't among those timed here. Atoms count as bonded within 1.22 times the sum of their covalent radii plus 0.1 Å, and hollows of different stacking aren't told apart.", "search": "The learned potential PET-MAD began 64 scans, and refined the lowest. Another learned potential climbed from 32 copies of the lowest tops. DFT tried 3 of the lowest paths, and a lower one may exist. Moves between sites and conformers are taken to be faster than the step. One calculator jumped between all these structures, which is the likely cause of any warning on its trajectory's energy.", "known_errors": ["Against 15 barriers of small molecules on Ru, Rh, Ir and NiAl, derived from measurements (three are those of functionals that match molecular beams, one of them RPBE), the mean absolute error was 0.41 eV (46% of the mean size) in rev-vdW-DF2, 0.50 (55%) in r²SCAN+rVV10, 0.35 (39%) in optB88-vdW and 0.16 (18%) in RPBE. On average rev-vdW-DF2 put the 7 from the gas 0.56 eV (77%) too low, the 5 splittings on the surface 0.29 eV (31%) too low and the 3 recombinations 0.28 eV (22%) too high. In rev-vdW-DF2, 29 differences between them of over 0.2 eV (0.87 on average) were 58% off, and 86% had the right sign. So rev-vdW-DF2 missed our pass mark (0.2 eV and 25%, with differences under 50% off and 85% right in sign). RPBE met it. Trends between faces are barely tested. No measured case had a halogen, a precursor or a large ligand, or was on Mo or a silicide.", "In all 26 whole reactions that were checked against tabulated enthalpies (of metal halides, carbonyls and RuO₄), all four methods put the way from the gaseous precursor to the film too far uphill, by a mean 1.6 to 1.9 eV a molecule (47% to 57% of the mean size). Their spread doesn't show this error, and how it's shared among the steps is unknown.", "A random 162 steps were searched again on PET-MAD alone, about three times as hard and from another seed. In rev-vdW-DF2 its top was over 0.1 eV lower (about 14% of a typical barrier) in 24, and that much higher in 11. Only 10 of the lower ones were converged saddles that lead to the products, and those were at most 0.5 eV lower.", "As a test of the program alone, VASP made r²SCAN+rVV10 single points on the same structures for 1099 steps of smaller fragments without spin. Its barriers differed from our DFT code's by a mean 0.004 eV (0.6% of their mean size), and by at most 0.03."], "outcome": "On the lowest proposed path DFT couldn't converge this step's saddle, so the barrier is only an estimate, which may be too high or too low. The top is no stationary point: DFT relaxed it with its reacting coordinates held where PET-MAD's path was highest, and with springs on any other bond within the adsorbate that was about to part. ", "reaction_energy_eV": {"rev-vdW-DF2": -0.84, "r²SCAN+rVV10": -0.82, "optB88-vdW": -0.75, "RPBE": -0.45, "range": "0.39 eV, 55% of their mean size (0.09 eV without RPBE)", "signs": "agree"}, "in_rev-vdW-DF2": {"apart": {"Ir(CH3C(CH2)CH3)F5*": "F to 1 Al (×3)", "IrF5*": "Ir to 1 Ir; F to 1 Al (×4)", "CH3C(CH2)CH3*": "C to 1 Ir (×2)"}, "at_the_top": {"bonds_to_the_slab_Å": {"F14–Ir(s)": [2.25], "F16–Al(s)": [1.78], "F18–Al(s)": [1.82]}, "own_bonds_Å": {"Ir1–C2": 2.13, "Ir1–C5": 2.21, "C2–C5": 1.42, "C5–C6": 1.51, "C5–C10": 1.5, "Ir1–F14": 2.07, "Ir1–F15": 1.93, "Ir1–F16": 2.15, "Ir1–F17": 1.92, "Ir1–F18": 2.13}, "bader_charge_e": -1.59, "bader_charges_e": {"Ir1": 1.58, "C2": -0.05, "C5": -0.03, "C6": 0.03, "C10": 0.01, "F14": -0.66, "F15": -0.58, "F16": -0.81, "F17": -0.55, "F18": -0.8}, "work_function_eV": {"clean": 5.18, "with_it": 5.49}, "d_band_centre_of_the_bonded_atoms_when_clean_eV": -1.7, "largest_move_of_a_slab_atom_Å": 0.34, "wavenumbers_cm-1": "31 39 54 65 72 97 116 159 173 185 204 207 220 224 243 254 257 274 299 322 395 397 407 425 427 458 502 580 591 791 843 913 947 987 998 1037 1046 1245 1323 1342 1358 1392 1403 1426 1450 1484 2725 2934 2945 3005 3022 3032 3063 3124"}}, "notes": ["Whatever has over nine atoms other than H is in a wider cell than the rest. Each energy is taken against its own cell's clean slab."], "run_times": ["a search for a fragment's poses with the learned potential PET-MAD (130 atoms): 1,037 s on 16 vCPUs (AMD EPYC).", "a search for a step's saddles with the learned potential PET-MAD (130 atoms): 6,273 s on 16 vCPUs (Intel Xeon).", "rev-vdW-DF2 search for a saddle and its ends in our DFT code, with the learned potential PET-MAD choosing the steps (130 atoms): 10,527 s on 16 vCPUs (AMD EPYC).", "rev-vdW-DF2 relaxation of a slab in our DFT code (112 atoms): 81 s on 16 vCPUs (AMD EPYC).", "rev-vdW-DF2 single point on a slab in our DFT code, with a search for lower electronic states, 3 runs (112 to 130 atoms): 55 to 534 s each on 16 vCPUs (AMD EPYC).", "r²SCAN+rVV10 single point on a slab in our DFT code, with a search for lower electronic states, 2 runs (112 to 130 atoms): 202 to 225 s each on 16 vCPUs (AMD EPYC).", "optB88-vdW single point on a slab in our DFT code, with a search for lower electronic states, 2 runs (112 to 130 atoms): 59 to 88 s each on 16 vCPUs (AMD EPYC).", "RPBE single point on a slab in our DFT code, with a search for lower electronic states, 2 runs (112 to 130 atoms): 48 to 191 s each on 16 vCPUs (AMD EPYC, Intel Xeon).", "searches for saddles and their ends with a learned potential, and not DFT (130 atoms): 32 s on one shared H100.", "rev-vdW-DF2 force constants of an adsorbate by finite differences in our DFT code, 3 runs (130 atoms): 851 to 1,221 s each on 16 vCPUs (AMD EPYC)."]}